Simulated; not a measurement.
{"formula": "Au2MnSn", "space_group": "P4/mmm", "property": "optical response and colour of a metal", "method": {"name": "r²SCAN", "program": "dft", "known_error": "In our tests on 21 metals, its reflectance near 633 nm missed the measured one by 4 percentage points in the median, but by 19 to 28 in copper, TiN and AuAl₂, and in an earlier test by 38 in VN."}, "notes": ["The spectrum is that of independent particles, without local fields or spin–orbit coupling. The free electrons' damping isn't calculated, but taken as 0.1 eV. The transitions between bands are smeared by 0.1 eV, and their lifetimes, which would smooth peaks and dips, are left out.", "A reflectance is a flat surface's at normal incidence, and the colour is that of its mirror reflection in daylight. They and ε are means over polarisations. The film is free-standing and has that mean ε, and the sunlight is AM1.5G. The sphere is far smaller than the wavelength, and a value for a range is a mean over photon energy.", "r²SCAN puts the filled d bands of Au too high, so any transitions from them begin too low, in a true metal by some tenths of an eV. These are the figures of the magnetic order that is given, and can change much with that order. The plasma energy and colour can be far off if the moments are false.", "The lowest plasmon is taken as the first energy at which ε₁ rises through zero with an ε₂ under 2, or under 5 if that zero is sharp. The strongest peak of energy loss can lie far higher. Over 8 eV ε₁ often grazes zero, so the plasmon can be many eV wide, and another zero could have counted. Its energy hasn't been tested against measurement.", "The remaining notes are on the crystal's structure and ground state.", "r²SCAN can give a metal moments that are too large, or that the real one lacks, and can choose the wrong order."], "structure": {"cell": {"a": 3.501, "c": 6.159}, "sites": [["Au", "2g", 0, 0, 0.2256], ["Mn", "1c", 0.5, 0.5, 0], ["Sn", "1d", 0.5, 0.5, 0.5]], "relaxed_in": "r²SCAN", "starting_structure": "a calculated one from the Alexandria database"}, "values": {"unscreened_plasma_energy_of_free_electrons_eV": 6.18, "least_unscreened_plasma_energy_over_polarisations_eV": 5.62, "polarisation_of_plasmon_and_onset": "across c", "lowest_plasmon_eV": 11.46, "interband_onset_eV": null, "reflectance_percent": {"450 nm": 64, "550 nm": 67, "633 nm": 71, "650 nm": 71}, "permittivity_at_633_nm": {"ε1": -16, "ε2": 26}, "interband_ε2": {"0.5 eV": 51, "0.75 eV": 54, "1 eV": 44, "1.25 eV": 38, "1.5 eV": 41, "2 eV": 24, "3 eV": 12, "5 eV": 5.7}, "plasmonic_quality_−ε1/ε2_at_633_nm": 0.62, "colour_CIELAB": {"L*": 86, "a*": 2, "b*": 3, "C*": 3}, "sunlight_absorbed_by_an_opaque_piece_percent": 30, "daylight_through_a_10_nm_film_percent": 19, "width_of_hyperbolic_range_eV": 0.0, "absorption_of_a_small_sphere_in_water_um2_per_um3": {"400 to 700 nm": 13, "700 to 1350 nm": 3.3}, "mean_interband_ε2_from_800_to_2500_nm": 45}, "ground_state": {"method": "r²SCAN", "program": "dft", "energy_above_hull_meV_per_atom": 98, "magnetic_order": "ferromagnetic"}, "notes_on_the_results": {"notes": ["The free electrons' plasma energy is 6.18 eV (6.4 across c and 5.6 along c). The plasmon is given for light polarised across c, where the crystal conducts best. With the transitions between bands, the lowest plasmon lies at 11.46 eV, where that polarisation's ε₁ rises through zero and ε₂, with the free electrons' part, is 1.4.", "Up to 8 eV, the mean ε₂ of the transitions between bands has a local peak of 54 at 0.8 eV. For light polarised across c, the ε₂ of the transitions between bands is already over 1 at 0.3 eV, the lowest energy that is looked at, so no onset is given. A clear window, in which it stays under 1 just above the plasmon, is looked for only where the plasmon lies under 5 eV.", "The absorption of a small sphere of it in water has no strong, clear peak between 0.5 and 5 eV, but rises to 93 μm² per μm³ by 5 eV. The sphere's plasmon needs ε₁ near −3.5 and a small ε₂.", "From 1.09 eV to 1.43 eV, ε₁ is negative for one polarisation and positive for another. But to count as hyperbolic it has to be larger in size than ε₂ in both, and no such range is 0.05 eV wide. Within that stretch it comes nearest at 1.28 eV, where ε is −19 + 38i across c and 11 + 44i along c."]}, "run_times": {"this_property": ["r²SCAN single point with independent-particle optics (4 atoms, 2,744 k-points, 65 bands, k·p interpolation between the k-points, spin-polarised): 2.2 min on 4 vCPUs (AMD EPYC)."]}}